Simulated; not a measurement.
{"formula": "ScI3", "space_group": "R-3", "property": "Seebeck coefficient against doping and temperature", "of": {"carriers": "holes"}, "method": {"name": "Boltzmann equation at a constant relaxation time, on HSE06's bands with spin–orbit coupling, as our own script fitted them to its levels and r²SCAN's", "program": "The DFT code and BoltzTraP2 26.3.1", "known_error": "In our only tests with gaps over 1 eV in r²SCAN, on three oxides and TiCoSb, whose gaps reach 2.2 eV, it fell short of all 14 measured coefficients, typically by a third."}, "notes": ["BoltzTraP2 interpolated the bands from 135 k-points that symmetry leaves distinct, and misses further points near the edges by about 2 meV.", "Each mass is that of one parabolic band with as many holes and the same conductivity or Seebeck coefficient.", "The values without an axis are for grains of all orientations side by side.", "While one sign of carrier conducts, the coefficient depends on how the relaxation time changes with energy, and not on its length. The second set of values has scattering in proportion to the density of states, which in doped crystals missed measurements by more, nearly always falling short, and sometimes had the wrong sign.", "The highest power factor is sought among the dopings of 10¹⁷ to 10²¹ per cm³ that give the coefficient the carriers' own sign, and leave the Fermi level within 0.5 eV of the gap.", "Doping only moves the Fermi level in the static crystal's bands, which is crude at 10²¹ per cm³. Phonon drag and polarons are left out, and whether the crystal can be so doped or so heated isn't calculated.", "The remaining notes are on the crystal's structure and ground state.", "The gap of a halide in r²SCAN+rVV10 is typically 25 to 35% too narrow, by our tests.", "With spin–orbit coupling a gap in r²SCAN+rVV10 is usually too narrow, so it needn't be nearer the real one than the gap without."], "values": {"net_doping_per_cm3": [1e+18, 1e+19, 1e+20, 1e+21], "seebeck_coefficient_microvolt_per_K": {"300 K": [536, 340, 159, 41], "600 K": [629, 431, 238, 77], "900 K": [678, 479, 284, 104]}, "seebeck_coefficient_with_scattering_by_density_of_states_microvolt_per_K": {"300 K": [470, 278, 112, 21], "600 K": [570, 373, 185, 39], "900 K": [622, 424, 230, 58]}, "seebeck_coefficient_by_axis_microvolt_per_K": {"a": {"300 K": [544, 347, 164, 42], "600 K": [635, 437, 244, 78], "900 K": [681, 483, 287, 103]}, "c": {"300 K": [520, 324, 148, 39], "600 K": [615, 418, 227, 76], "900 K": [668, 470, 276, 104]}}, "conductivity_over_relaxation_time_1e18_per_ohm_m_s": {"300 K": [0.032, 0.31, 3.1, 26], "600 K": [0.029, 0.29, 2.9, 24], "900 K": [0.027, 0.26, 2.6, 22]}, "conductivity_over_relaxation_time_by_axis_1e18_per_ohm_m_s": {"a": {"300 K": [0.031, 0.31, 3.1, 29], "600 K": [0.03, 0.3, 3.0, 27], "900 K": [0.028, 0.28, 2.8, 24]}, "c": {"300 K": [0.033, 0.32, 3.0, 20], "600 K": [0.027, 0.27, 2.6, 19], "900 K": [0.023, 0.23, 2.2, 18]}}, "fermi_level_below_the_valence_band_top_eV": {"300 K": [-0.09, -0.03, 0.05, 0.23], "600 K": [-0.24, -0.12, 0.01, 0.22], "900 K": [-0.42, -0.24, -0.06, 0.2]}, "conductivity_mass_in_electron_masses": {"300 K": [0.89, 0.9, 0.92, 1.1], "600 K": [0.96, 0.96, 0.98, 1.2], "900 K": [1.1, 1.1, 1.1, 1.3]}, "seebeck_mass_in_electron_masses": {"300 K": [1.4, 1.4, 1.4, 1.4], "600 K": [1.4, 1.4, 1.4, 1.3], "900 K": [1.4, 1.4, 1.4, 1.3]}, "highest_power_factor_over_relaxation_time_1e10_W_per_m_K2_s": {"300 K": 7.9, "600 K": 20, "900 K": 29}, "doping_at_that_power_factor_per_cm3": {"300 K": 2e+20, "600 K": 3e+20, "900 K": 4e+20}, "seebeck_coefficient_at_that_power_factor_microvolt_per_K": {"300 K": 126, "600 K": 151, "900 K": 169}, "gap_of_these_bands_eV": 2.66}, "structure": {"cell": {"a": 7.173, "c": 20.402}, "sites": [["Sc", "6c", 0, 0, 0.1664], ["I", "18f", 0.0007, 0.3459, 0.4182]], "relaxed_in": "r²SCAN+rVV10", "starting_structure": "a calculated one from the Materials Cloud three-dimensional crystals database, as copied in the data set Massive Atomic Diversity"}, "ground_state": {"method": "r²SCAN+rVV10", "program": "dft", "energy_above_hull_meV_per_atom": 0, "magnetic_order": "none"}, "notes_on_the_results": {"notes": ["The bands are r²SCAN's, corrected by a fit to HSE06's own levels at 34 k-points. Near the edges the fit misses a point that is left out of it by about 2 meV, on average.", "The bands have a gap of 2.66 eV, against a gap of 1.98 eV in r²SCAN with spin–orbit coupling.", "Within 0.3 eV of their top, the valence bands have maxima at Γ (one valley, shared by 2 bands)."]}, "run_times": {"this_property": ["r²SCAN single point, 2 runs (8 atoms): 8 s (50 k-points) and 11 s (162 k-points) on 4 vCPUs (AMD EPYC).", "r²SCAN single point with band energies, 3 runs (8 atoms, 50 k-points): from 12 s (bands at 19 k-points) to 16 s (bands at 41 k-points) on 4 vCPUs (AMD EPYC), summing to 41 s.", "r²SCAN+SOC single point with band energies, 7 runs (8 atoms, 50 k-points): from 6 s (bands at 5 k-points) to 20 s (bands at 66 k-points) on 16 vCPUs, summing to 78 s.", "Gaussian-process model of a hybrid's correction to the bands, 3 runs: 2 s each on 4 vCPUs (AMD EPYC), summing to 6 s.", "HSE06+SOC single point with band energies, 2 runs (8 atoms, 16 k-points, light settings): 90 s (bands at 12 k-points) and 2.2 min (bands at 18 k-points) on 16 vCPUs (AMD EPYC).", "BoltzTraP2, band interpolation and Boltzmann transport (8 atoms, 10 bands, 135 irreducible k-points): 8 s on 4 vCPUs (AMD EPYC).", "BoltzTraP2, band interpolation and search for valleys (8 atoms, 10 bands, 135 irreducible k-points): 5 s on 4 vCPUs (AMD EPYC).", "Together these used 86 vCPU-minutes."]}}